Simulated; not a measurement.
{"formula": "YFe4In", "space_group": "F-43m", "property": "optical response and colour of a metal", "method": {"name": "r²SCAN", "program": "dft", "known_error": "In our tests on 21 metals, its reflectance near 633 nm missed the measured one by 4 percentage points in the median, but by 19 to 28 in copper, TiN and AuAl₂, and in an earlier test by 38 in VN."}, "notes": ["The spectrum is that of independent particles, without local fields or spin–orbit coupling. The free electrons' damping isn't calculated, but taken as 0.1 eV. The transitions between bands are smeared by 0.1 eV, and their lifetimes, which would smooth peaks and dips, are left out.", "A reflectance is a flat surface's at normal incidence, and the colour is that of its mirror reflection in daylight. They and ε are means over polarisations. The film is free-standing and has that mean ε, and the sunlight is AM1.5G. The sphere is far smaller than the wavelength, and a value for a range is a mean over photon energy. The dip is the lowest clear local minimum from 390 to 750 nm, and its place is only rough.", "These are the figures of the magnetic order that is given, and can change much with that order. The plasma energy and colour can be far off if the moments are false.", "The lowest plasmon is taken as the first energy at which ε₁ rises through zero with an ε₂ under 2, or under 5 if that zero is sharp. The strongest peak of energy loss can lie far higher. Over 8 eV ε₁ often grazes zero, so the plasmon can be many eV wide, and another zero could have counted. Its energy hasn't been tested against measurement.", "The remaining notes are on the crystal's structure and ground state.", "r²SCAN puts the magnetic metals Cr, Fe and Co too low in energy beside many of their compounds, so one that has been made can seem unstable, most of all where that element is among its competing phases.", "r²SCAN can give a metal moments that are too large, or that the real one lacks, and can choose the wrong order."], "structure": {"cell": {"a": 7.255}, "sites": [["Y", "4a", 0, 0, 0], ["Fe", "16e", 0.6251, 0.6251, 0.6251], ["In", "4c", 0.25, 0.25, 0.25]], "relaxed_in": "r²SCAN", "starting_structure": "a calculated one from the Alexandria database"}, "values": {"unscreened_plasma_energy_of_free_electrons_eV": 2.21, "lowest_plasmon_eV": 14.29, "interband_onset_eV": null, "reflectance_percent": {"450 nm": 48, "550 nm": 57, "633 nm": 54, "650 nm": 52}, "permittivity_at_633_nm": {"ε1": 2.7, "ε2": 23}, "dip_in_reflectance": {"wavelength_nm": 700, "reflectance_percent": 48}, "interband_ε2": {"0.5 eV": 138, "0.75 eV": 81, "1 eV": 38, "1.25 eV": 17, "1.5 eV": 19, "2 eV": 23, "3 eV": 13, "5 eV": 9.3}, "colour_CIELAB": {"L*": 79, "a*": -2, "b*": 7, "C*": 7}, "sunlight_absorbed_by_an_opaque_piece_percent": 40, "daylight_through_a_10_nm_film_percent": 24, "absorption_of_a_small_sphere_in_water_um2_per_um3": {"400 to 700 nm": 17, "700 to 1350 nm": 6.6}, "mean_interband_ε2_from_800_to_2500_nm": 52}, "ground_state": {"method": "r²SCAN", "program": "dft", "energy_above_hull_meV_per_atom": 180, "magnetic_order": "ferromagnetic"}, "notes_on_the_results": {"notes": ["The mean ε₁ first rises through zero at 1.67 eV, but with an ε₂ of 16 that is too damped to count as a plasmon. The lowest zero that is sharp, or has little loss, is the plasmon at 14.29 eV.", "Up to 8 eV, the mean ε₂ of the transitions between bands has a local peak of 23 at 2.0 eV. It is already over 1 at 0.3 eV, the lowest energy that is looked at, so no onset is given. A clear window, in which it stays under 1 just above the plasmon, is looked for only where the plasmon lies under 5 eV.", "Between 0.5 and 5 eV, a small sphere of it in water absorbs with its most prominent peak at 1.64 eV, where its cross-section for each volume is 11 μm² per μm³ and ε is −1.3 + 15i. By 5 eV that cross-section has risen further, to 55. The sphere's plasmon needs ε₁ near −3.5 and a small ε₂."]}, "run_times": {"this_property": ["r²SCAN single point with independent-particle optics (6 atoms, 1,024 k-points, 105 bands, k·p interpolation between the k-points, spin-polarised): 3.4 min on 4 vCPUs (Intel Xeon)."]}}